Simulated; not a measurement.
{"formula": "SrAl2SiS6", "space_group": "C2/c", "property": "band gap", "method": {"name": "HSE06, without phonons or spin–orbit coupling, but for the values that name the coupling", "program": "dft", "known_error": "In our tests on 150 semiconductors to which it gave 1 to 4 eV, HSE06 missed the measured gap by 0.3 eV on average, and was up to about 1 eV too narrow in ionic ones."}, "notes": ["Coordinates of k are in the reciprocal axes of the conventional cell."], "values": {"band_gap_eV": 3.95, "gap_type": "direct", "valence_top_at": "zone-boundary point k = (0, 1, 0)", "conduction_bottom_at": "zone-boundary point k = (0, 1, 0)", "least_direct_gap_eV": 3.95, "band_gap_with_spin_orbit_eV": 3.95}, "structure": {"cell": {"a": 12.425, "b": 13.017, "c": 6.716, "beta": 115.27}, "sites": [["Sr", "4e", 0, 0.1463, 0.25], ["Al", "8f", 0.2349, 0.0854, 0.8668], ["Si", "4e", 0, 0.6962, 0.25], ["S", "8f", 0.0745, 0.3837, 0.0545], ["S", "8f", 0.1397, 0.2312, 0.6952], ["S", "8f", 0.1589, 0.0333, 0.0946]], "relaxed_in": "r²SCAN+rVV10", "starting_structure": "a calculated one from the Alexandria database"}, "ground_state": {"method": "r²SCAN+rVV10", "program": "dft", "energy_above_hull_meV_per_atom": 81, "band_gap_eV": 3.28, "magnetic_order": "none"}, "notes_on_the_results": {"notes": ["Spin–orbit coupling doesn't change the gap in r²SCAN on this structure, and so is taken not to change HSE06's."]}, "run_times": {"this_property": ["HSE06 single point with band energies (20 atoms, 12 k-points, bands at 3 k-points): 20 s on 16 vCPUs (AMD EPYC).", "r²SCAN single point (20 atoms, 24 k-points): 12 s on 4 vCPUs (AMD EPYC).", "r²SCAN single point (20 atoms, 90 k-points): 8 s on 16 vCPUs (AMD EPYC).", "r²SCAN single point with band energies (20 atoms, 24 k-points, bands at 68 k-points): 16 s on 16 vCPUs (AMD EPYC).", "r²SCAN single point with band energies (20 atoms, 24 k-points, bands at 5 k-points): 15 s on 4 vCPUs (AMD EPYC).", "r²SCAN+SOC single point with band energies (20 atoms, 24 k-points, with a search for the band edges over many further k-points): 27 s on 16 vCPUs (AMD EPYC).", "Together these used 21 vCPU-minutes.", "Of these, the runs added for a study of the band edges with spin–orbit coupling (methods run: r²SCAN, r²SCAN+SOC) used 15 vCPU-minutes.", "A calculation may also rest on runs that weren't added for it."]}}